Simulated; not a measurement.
{"formula": "CeAgIBr4", "space_group": "C2/m", "property": "Bader charges", "method": {"name": "r²SCAN+rVV10, with Bader's analysis of the density", "program": "our DFT code", "known_error": "In our tests on over 100 crystals, our DFT code's and VASP's mean charges of an element differed by 0.01 e in the median, and by about 0.3 e at most, in perchlorates, where our DFT code's match a calculation with all the electrons."}, "notes": ["A Bader charge is not an oxidation state: in a salt it's usually smaller, and in an alloy it also counts how the atoms share the space.", "Our own script averages the atoms' charges, and gives any maximum of the density on a bond between two like atoms of a non-metal or metalloid to those atoms.", "The values leave out spin–orbit coupling.", "The remaining notes are on the crystal's structure and ground state.", "r²SCAN leaves the 4f electron of trivalent Ce at the Fermi level, which can make an insulator a metal. A partly filled 4f shell has several states in r²SCAN, and a calculation can end in one that is up to 0.1 eV per atom above the lowest.", "r²SCAN+rVV10 puts Cu's and Ag's filled d levels too high, so such a compound's gap is typically 1 to 2 eV too narrow, and can close."], "caution": "The crystal's structure or ground state is in some doubt; see the notes after the results.", "values": {"mean_charges_e": {"Ag": 0.58, "Ce": 1.98, "I": -0.45, "Br": -0.53}, "mean_basin_volumes_Å3": {"Ag": 22.3, "Ce": 19.6, "I": 47.1, "Br": 38.4}}, "structure": {"cell": {"a": 9.68, "b": 9.298, "c": 11.545, "beta": 104.84}, "sites": [["Ag", "4i", 0.1021, 0, 0.3642], ["Ce", "4i", 0.4397, 0, 0.7932], ["I", "4i", 0.285, 0, 0.997], ["Br", "4i", 0.1802, 0, 0.6092], ["Br", "4i", 0.3867, 0, 0.3565], ["Br", "8j", 0.0533, 0.2058, 0.1897]], "relaxed_in": "r²SCAN+rVV10", "starting_structure": "a calculated one from the Alexandria database"}, "ground_state": {"method": "r²SCAN+rVV10", "program": "our DFT code", "energy_above_hull_meV_per_atom": 140, "magnetic_order": "none"}, "notes_on_the_results": {"notes": ["The basins leave out 3% of the cell, where the density is under 0.001 electrons per bohr³.", "The remaining notes are on the crystal's structure and ground state.", "The crystal's relaxation moved far from the starting structure.", "Its Ce comes out tetravalent, with no moment, which is doubtful in a compound without N, O, F or Cl: in our tests Ce was trivalent in all 30 such compounds that had a gap and a measured structure, though most of their formulas ask for that. So the real crystal, if it exists, may have moments on Ce, and then a narrower gap or none, whatever the method's usual error."]}, "run_times": {"this_property": ["Our DFT code, r²SCAN+rVV10 single point with Bader charges (14 atoms, 96 k-points): 47 s on 16 vCPUs (Intel Xeon)."]}}